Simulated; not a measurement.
{"step": "CH3C(CH2)CH2* → CH3C(CH)CH2* + H*", "face": "W(110)", "about": "Part of a network of reactions for the thermal atomic layer deposition of W on itself. The slab was cut from the crystal at rev-vdW-DF2's lattice (a = 3.172 Å), and is 6.7 Å thick, with its lowest 50% of atoms held. In rev-vdW-DF2's tests of this slab with Cl, CO and an adatom, a finer k-mesh than the energies' moved an energy of adsorption by up to 0.04 eV (2.1%), a wider cell (where the site was the same) by 0.010 eV (0.5%), and more held layers by 0.02 eV (0.8%), where the percentages are of those energies' mean size.", "method": "Plane-wave PAW DFT in our DFT code. rev-vdW-DF2 made the structures and vibrations, from starts that learned potentials proposed, and r²SCAN+rVV10, optB88-vdW and RPBE are single points on those structures. optB88-vdW is close kin to rev-vdW-DF2, so their agreement shows little, and RPBE has no dispersion, so it binds large fragments too weakly. A star marks what is adsorbed. Each fragment is alone in its cell on a clean face, where a film that grows is crowded and rough. Energies are electronic, with no zero-point energy unless they say so. The slab is W64, with its lowest 32 atoms held, in a cell of 1.14 nm² by 25 Å, with a dipole correction. Its k-mesh is 3×3 for structures and 3×3 for energies, which are extrapolated from a Gaussian smearing of 0.2 eV. Each energy had a search for lower electronic states. rev-vdW-DF2's also tested for a magnet, and the other methods have spin only where it found one. Wavenumbers are with the slab held still, so by the reduced mass the stretch of a bond to one of its atoms is too low, by up to about half where that atom is much the lighter. Reactants and products are each at their lowest found, and apart, from runs that aren't among those timed here. Atoms count as bonded within 1.22 times the sum of their covalent radii plus 0.1 Å, and hollows of different stacking aren't told apart.", "search": "The learned potential PET-MAD began 18 scans and 40 guesses with the bonds half made, and refined the lowest, which it also tried at 24 other places. Another learned potential climbed from 32 copies of the lowest tops. DFT tried 4 of the lowest paths, and a lower one may exist. Moves between sites and conformers are taken to be faster than the step. One calculator jumped between all these structures, which is the likely cause of any warning on its trajectory's energy.", "known_errors": ["Against 15 barriers of small molecules on Ru, Rh, Ir and NiAl, derived from measurements (three are those of functionals that match molecular beams, one of them RPBE), the mean absolute error was 0.41 eV (46% of the mean size) in rev-vdW-DF2, 0.50 (55%) in r²SCAN+rVV10, 0.35 (39%) in optB88-vdW and 0.16 (18%) in RPBE. On average rev-vdW-DF2 put the 7 from the gas 0.56 eV (77%) too low, the 5 splittings on the surface 0.29 eV (31%) too low and the 3 recombinations 0.28 eV (22%) too high. In rev-vdW-DF2, 29 differences between them of over 0.2 eV (0.87 on average) were 58% off, and 86% had the right sign. So rev-vdW-DF2 missed our pass mark (0.2 eV and 25%, with differences under 50% off and 85% right in sign). RPBE met it. Trends between faces are barely tested. No measured case had a halogen, a precursor or a large ligand, or was on Mo or a silicide.", "A random 162 steps were searched again on PET-MAD alone, about three times as hard and from another seed. In rev-vdW-DF2 its top was over 0.1 eV lower (about 14% of a typical barrier) in 24, and that much higher in 11. Only 10 of the lower ones were converged saddles that lead to the products, and those were at most 0.5 eV lower.", "As a test of the program alone, VASP made r²SCAN+rVV10 single points on the same structures for 1099 steps of smaller fragments without spin. Its barriers differed from our DFT code's by a mean 0.004 eV (0.6% of their mean size), and by at most 0.03."], "outcome": "The top is a saddle that was converged on DFT's forces, with a negative curvature along its mode. DFT relaxations from its two sides gave the structures before and after it. Those could stop at 0.05 eV/Å, so either may be a shelf and no true minimum.", "top_above_the_reactants_eV": {"rev-vdW-DF2": 0.41, "r²SCAN+rVV10": 0.46, "optB88-vdW": 0.42, "RPBE": 0.43, "range": "0.05 eV, 12% of their mean size (0.05 eV without RPBE)"}, "reaction_energy_eV": {"rev-vdW-DF2": -0.49, "r²SCAN+rVV10": -0.56, "optB88-vdW": -0.48, "RPBE": -0.49, "range": "0.08 eV, 16% of their mean size (0.08 eV without RPBE)", "signs": "agree"}, "rates": {"about": "By transition-state theory, at kT/h over the highest in free energy of the top and the two sides, with no tunnelling, diffusion or count of equivalent paths. Where two fragments meet, a constant is per site, and is to be multiplied by both coverages. The adsorbate's atoms vibrate harmonically on a rigid slab, with imaginary modes and those under 50 cm⁻¹ raised to that, which understates the entropy of what is loosely bound.", "°C": [200, 300, 400], "forward": {"rev-vdW-DF2_zero_point_change_to_the_top_eV": -0.14, "rev-vdW-DF2_prefactor_over_the_top_at_300_°C_per_s": "2.1e+13", "log10_rate_constant_per_s": {"rev-vdW-DF2": [10.3, 10.9, 11.3], "r²SCAN+rVV10": [9.8, 10.5, 11.0], "optB88-vdW": [10.2, 10.8, 11.3], "RPBE": [10.1, 10.7, 11.2], "range": [0.5, 0.4, 0.3], "range_without_RPBE": [0.5, 0.4, 0.3]}}, "backward": {"rev-vdW-DF2_zero_point_change_to_the_top_eV": -0.04, "rev-vdW-DF2_prefactor_over_the_top_at_300_°C_per_s": "2.4e+13", "log10_rate_constant_per_s": {"rev-vdW-DF2": [4.1, 5.8, 7.0], "r²SCAN+rVV10": [2.9, 4.8, 6.1], "optB88-vdW": [4.2, 5.9, 7.0], "RPBE": [3.9, 5.6, 6.8], "range": [1.3, 1.1, 0.9], "range_without_RPBE": [1.3, 1.1, 0.9]}}}, "in_rev-vdW-DF2": {"apart": {"CH3C(CH2)CH2*": "C to 3 W; H to 1 W (×2); C to 1 W; C to 2 W", "CH3C(CH)CH2*": "C to 3 W; H to 1 W (×2); C to 1 W; C to 2 W", "H*": "H to 3 W"}, "along_the_path": {"before": {"eV_against_the_top_on_the_structures_mesh": -0.41, "parting_C5–H6_Å": 1.16, "bonded": "C to 2 W; H to 1 W (×2); C to 1 W; C to 3 W"}, "top": {"eV_against_the_top_on_the_structures_mesh": 0.0, "parting_C5–H6_Å": 1.74, "bonded": "C to 2 W; H to 1 W (×3); C to 1 W; C to 3 W"}, "after": {"eV_against_the_top_on_the_structures_mesh": -0.83, "parting_C5–H6_Å": 2.9, "bonded": "C to 2 W; H to 1 W (×2); C to 1 W; C to 3 W; H to 2 W"}}, "at_the_top": {"bonds_to_the_slab_Å": {"C1–W(s)": [2.33, 2.4], "H2–W(s)": [2.07], "C4–W(s)": [2.25], "C5–W(s)": [2.26, 2.27, 2.28], "H6–W(s)": [1.79], "H7–W(s)": [2.15]}, "own_bonds_Å": {"C1–H2": 1.15, "C1–C4": 1.46, "C4–C5": 1.44, "C4–C8": 1.5}, "bader_charge_e": -1.15, "bader_charges_e": {"C1": -0.39, "C4": -0.11, "C5": -0.58, "C8": 0.04}, "work_function_eV": {"clean": 5.02, "with_it": 4.39}, "d_band_centre_of_the_bonded_atoms_when_clean_eV": 0.0, "largest_move_of_a_slab_atom_Å": 0.1, "wavenumbers_cm-1": "701i 118 142 184 201 231 246 353 372 484 504 565 699 828 846 964 996 1015 1063 1098 1249 1297 1353 1366 1425 1428 1676 2429 2568 2917 2950 2983 3014", "structure_Å": "C1 0.00 0.00 1.91; H2 -1.04 -0.46 2.05; H3 0.02 0.96 2.44; C4 1.06 -0.93 2.28; C5 1.04 -2.19 1.59; H6 -0.44 -3.06 1.89; H7 1.79 -2.91 2.06; C8 2.00 -0.64 3.41; H9 1.53 -0.92 4.38; H10 2.94 -1.21 3.31; H11 2.25 0.43 3.45; W(s) 1.37 -0.50 0.09; W(s) -1.43 -0.40 0.02; W(s) 2.35 -3.12 0.00; W(s) -0.45 -3.04 0.09"}}, "run_times": ["a search for a fragment's poses with the learned potential PET-MAD (75 atoms): 316 s on 16 vCPUs (AMD EPYC).", "a search for a step's saddles with the learned potential PET-MAD (75 atoms): 667 s on 16 vCPUs (AMD EPYC).", "rev-vdW-DF2 search for a saddle and its ends in our DFT code, with the learned potential PET-MAD choosing the steps, 2 runs (75 atoms): 832 to 1,571 s each on 16 vCPUs (Intel Xeon).", "rev-vdW-DF2 relaxation of a slab in our DFT code (64 atoms): 78 s on 16 vCPUs (Intel Xeon).", "rev-vdW-DF2 single point on a slab in our DFT code, with a search for lower electronic states, 3 runs (64 to 75 atoms): 122 to 330 s each on 16 vCPUs (AMD EPYC, Intel Xeon).", "r²SCAN+rVV10 single point on a slab in our DFT code, with a search for lower electronic states, 2 runs (64 to 75 atoms): 151 to 425 s each on 16 vCPUs (AMD EPYC, Intel Xeon).", "optB88-vdW single point on a slab in our DFT code, with a search for lower electronic states, 2 runs (64 to 75 atoms): 45 to 57 s each on 16 vCPUs (AMD EPYC).", "RPBE single point on a slab in our DFT code, with a search for lower electronic states, 2 runs (64 to 75 atoms): 29 to 46 s each on 16 vCPUs (AMD EPYC).", "searches for saddles and their ends with a learned potential, and not DFT (75 atoms): 17 s on one shared H100.", "rev-vdW-DF2 force constants of an adsorbate by finite differences in our DFT code, 2 runs (75 atoms): 1,002 to 1,114 s each on 16 vCPUs (AMD EPYC)."]}